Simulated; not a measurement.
{"material": "amorphous Hf₇₆Ti₁₄Zr₁₀ oxide", "family": "amorphous high-κ oxides", "design": {"base": "Hf", "second": "Ti", "second_percent": 14, "third": "Zr", "third_percent": 10, "fourth": null, "fourth_percent": 0, "nitrogen": 0}, "nominal_atomic_percent": {"Hf": 25.33, "O": 66.67, "Ti": 4.67, "Zr": 3.33}, "method": "One cell of this glass, which learned potentials quenched from the melt and DFT then relaxed. One cell's values scatter about the glass's. Springs kept the hot anions from pairing. So fast a quench leaves more disorder than a real glass has, and the composition may really crystallise or unmix. VASP then calculated the cells in r²SCAN+rVV10 at one k-point, without spin. A cell counts as relaxed if no force is over 0.15 eV/Å. A learned potential proposes how the ions follow a strain or a field, and directions in which it slides are pinned. That can leave one cell's modulus a fifth too high. The moduli are Voigt's averages, an upper bound. Neighbours are counted within 1.32 times the cation's usual distance to its three nearest anions, and their means are over the cations. The mean bond length averages each kind of bond's median. The formation energy is from the elements' crystals and molecules, whose runs had their own cutoff and k-meshes, with no correction. The electrons' responses are plain r²SCAN's. The spectrum is of independent electrons on a finer mesh, with the empty bands raised by HSE06's shift. Tauc's line is fitted where α is 30,000 to 200,000 per cm, and no gap is given where it ends well below the cells' lowest transitions. The index is at 633 nm, from ε∞ in a finite field, with that spectrum's dispersion.", "check_against_measurements": {"summary": "Against measurements on dense films and bulk glasses of oxides and oxynitrides, this method's mean error, and its root-mean-square error in a change, were: density 1% low and 5% (45 cases); Young's modulus 18% low and 21% (29 cases); index 1% high and 3% (34 cases); dielectric constant κ 3% low and 37% (76 cases); Tauc gap 13% low and 23% (31 cases, and 1 with no value). Over amorphous materials of all sorts, they were 1% high and 2% for 50 bond lengths, and 1% high and 13% for 53 coordination numbers. No formation energy or thermal conductivity was compared.", "properties": {"density": {"bar": "met", "least_change_taken_as_resolved": "12%"}, "Young's modulus": {"bar": "missed, with an error in a change of 21% (23% among films), against a bar of 11% and 64% for predicting no change", "least_change_taken_as_resolved": "26%"}, "refractive index": {"bar": "missed, with an error in a change of 4.1% among films, against a bar of 3.5% and 19% for predicting no change", "least_change_taken_as_resolved": "7%"}, "dielectric constant κ": {"bar": "missed, with an error in a change of 37% (45% among films), against a bar of 15% and 90% for predicting no change", "least_change_taken_as_resolved": "57%"}, "Tauc gap": {"bar": "missed, with an error in a change of 23%, against a bar of 9% and 39% for predicting no change", "least_change_taken_as_resolved": "26%"}, "mean bond length": {"bar": "missed, with an error in a change of 2.7% among films, against a bar of 2% and 22% for predicting no change", "least_change_taken_as_resolved": "4%"}, "mean coordination number": {"bar": "missed, with an error in a change of 13% (15% among films), against a bar of 10% and 69% for predicting no change", "least_change_taken_as_resolved": "17%"}}}, "atoms_in_the_cell": {"Hf": 26, "O": 68, "Ti": 5, "Zr": 3}, "density_g_per_cm3": 8.582, "youngs_modulus_gpa": 154.549, "mean_coordination": 6.471, "mean_bond_length_angstrom": 2.091, "formation_energy_ev_per_atom": -3.673, "static_dielectric_constant": 23.355, "refractive_index": 2.175, "tauc_gap_ev": 4.075, "bulk_modulus_gpa": 165.314, "shear_modulus_gpa": 57.488, "electronic_dielectric_constant": 4.569, "hse06_gap_between_levels_at_gamma_ev": 4.409, "failures": [], "structure_from_the_learned_potential": {"cubic_cell_side_angstrom": 10.682, "positions_angstrom": {"Hf": [[0.866, 1.638, 4.734], [9.117, 10.435, 2.987], [3.048, 2.563, 10.101], [5.351, 5.537, 1.774], [7.33, 2.988, 4.13], [4.48, 8.54, 8.23], [4.215, 10.56, 0.406], [3.491, 2.534, 3.288], [1.617, 10.532, 8.174], [4.669, 0.258, 6.111], [6.089, 2.691, 8.985], [2.295, 9.113, 3.348], [2.642, 6.577, 5.449], [9.002, 1.133, 10.122], [5.831, 0.277, 3.212], [7.547, 6.029, 9.215], [0.773, 1.767, 1.71], [0.347, 4.398, 10.291], [5.856, 6.22, 5.579], [8.96, 3.459, 7.071], [8.116, 3.9, 1.196], [3.986, 5.516, 9.337], [9.995, 7.093, 1.161], [10.671, 9.154, 5.699], [2.231, 7.947, 0.083], [2.047, 5.654, 2.355]], "O": [[4.633, 4.161, 7.816], [10.049, 7.273, 5.17], [8.265, 7.654, 10.268], [1.035, 0.276, 6.213], [7.392, 2.415, 10.653], [6.433, 4.195, 5.614], [3.351, 9.912, 7.178], [2.233, 1.838, 8.384], [1.523, 3.077, 3.305], [2.29, 0.996, 0.475], [5.961, 6.301, 3.531], [2.944, 2.533, 5.639], [0.032, 5.28, 2.142], [8.772, 8.714, 1.808], [1.858, 5.449, 6.878], [10.484, 3.638, 8.466], [6.117, 10.301, 1.29], [2.996, 7.225, 8.962], [3.166, 7.037, 3.478], [9.078, 5.062, 5.797], [3.749, 4.376, 2.52], [1.175, 5.583, 4.267], [4.087, 5.022, 5.279], [8.007, 1.575, 8.223], [2.239, 4.284, 9.198], [8.088, 10.057, 9.904], [8.855, 6.551, 2.899], [6.308, 7.548, 1.495], [7.212, 9.465, 3.444], [7.585, 1.346, 2.964], [1.213, 7.66, 2.047], [1.727, 3.432, 0.793], [4.395, 7.337, 6.468], [8.871, 3.967, 3.294], [5.421, 1.906, 7.133], [6.798, 5.217, 0.339], [6.466, 3.88, 2.422], [0.254, 8.468, 10.467], [3.635, 6.254, 0.695], [1.114, 6.153, 0.122], [0.292, 9.598, 3.629], [9.176, 10.469, 5.117], [4.7, 3.812, 10.334], [7.065, 6.362, 7.203], [5.92, 9.806, 7.295], [0.13, 3.004, 6.034], [9.342, 6.718, 8.212], [2.888, 9.624, 9.612], [4.704, 1.33, 9.727], [7.554, 4.112, 8.453], [6.477, 0.311, 5.195], [10.186, 1.532, 3.345], [4.442, 1.336, 1.986], [5.582, 6.702, 9.118], [9.95, 0.396, 1.136], [9.932, 2.837, 0.529], [5.189, 2.247, 4.398], [5.387, 9.125, 9.98], [10.421, 0.246, 8.968], [1.914, 8.452, 5.255], [8.79, 8.974, 7.039], [7.414, 7.469, 5.064], [2.115, 0.725, 3.241], [4.184, 10.134, 4.255], [8.26, 2.161, 5.755], [3.248, 9.135, 1.492], [9.222, 5.335, 0.025], [0.617, 8.817, 7.695]], "Ti": [[7.367, 7.688, 3.131], [6.912, 8.9, 0.328], [8.711, 6.921, 6.447], [4.74, 3.456, 6.077], [9.988, 5.471, 3.984]], "Zr": [[1.639, 3.58, 7.253], [7.789, 0.143, 6.614], [9.607, 8.786, 8.985]]}}, "structure_relaxed_by_dft": {"cubic_cell_side_angstrom": 10.649, "positions_angstrom": {"Hf": [[0.799, 1.574, 4.707], [9.074, 10.406, 2.976], [3.057, 2.586, 10.11], [5.321, 5.512, 1.75], [7.315, 2.973, 4.116], [4.47, 8.529, 8.186], [4.199, 10.537, 0.397], [3.455, 2.517, 3.315], [1.616, 10.506, 8.165], [4.626, 0.296, 6.082], [6.076, 2.707, 8.964], [2.299, 9.08, 3.345], [2.625, 6.536, 5.425], [8.98, 1.147, 10.091], [5.796, 0.283, 3.192], [7.527, 6.017, 9.189], [0.767, 1.768, 1.702], [0.349, 4.393, 10.256], [5.838, 6.201, 5.551], [8.943, 3.42, 7.06], [8.103, 3.906, 1.196], [3.953, 5.516, 9.276], [9.956, 7.073, 1.141], [10.638, 9.116, 5.696], [2.219, 7.932, 0.088], [2.04, 5.612, 2.319]], "O": [[4.627, 4.121, 7.811], [10.019, 7.237, 5.133], [8.248, 7.642, 10.247], [1.02, 0.262, 6.22], [7.376, 2.429, 10.623], [6.434, 4.192, 5.592], [3.336, 9.89, 7.147], [2.267, 1.83, 8.377], [1.493, 3.061, 3.335], [2.273, 1.005, 0.464], [5.918, 6.29, 3.513], [2.993, 2.426, 5.631], [0.021, 5.243, 2.111], [8.752, 8.679, 1.825], [1.889, 5.403, 6.882], [10.466, 3.593, 8.445], [6.093, 10.284, 1.274], [2.975, 7.223, 8.93], [3.166, 7.001, 3.464], [9.052, 5.032, 5.79], [3.733, 4.352, 2.53], [1.166, 5.557, 4.247], [4.07, 4.975, 5.276], [8.008, 1.595, 8.197], [2.227, 4.268, 9.187], [8.055, 10.043, 9.875], [8.805, 6.497, 2.855], [6.276, 7.52, 1.472], [7.154, 9.422, 3.415], [7.555, 1.335, 2.941], [1.198, 7.633, 2.051], [1.728, 3.456, 0.832], [4.372, 7.3, 6.448], [8.862, 3.942, 3.291], [5.471, 1.901, 7.109], [6.789, 5.211, 0.337], [6.459, 3.886, 2.422], [0.246, 8.457, 10.44], [3.596, 6.236, 0.684], [1.1, 6.146, 0.119], [0.305, 9.613, 3.639], [9.145, 10.444, 5.091], [4.692, 3.852, 10.334], [7.042, 6.359, 7.179], [5.898, 9.778, 7.275], [0.145, 2.981, 6.01], [9.327, 6.703, 8.188], [2.884, 9.607, 9.588], [4.7, 1.355, 9.708], [7.54, 4.116, 8.416], [6.436, 0.285, 5.165], [10.113, 1.542, 3.302], [4.408, 1.336, 1.983], [5.563, 6.682, 9.089], [9.921, 0.391, 1.126], [9.908, 2.834, 0.524], [5.202, 2.24, 4.375], [5.371, 9.108, 9.941], [10.391, 0.262, 8.937], [1.901, 8.408, 5.247], [8.768, 8.949, 7.007], [7.407, 7.424, 5.034], [2.093, 0.736, 3.214], [4.138, 10.112, 4.238], [8.239, 2.136, 5.727], [3.238, 9.115, 1.491], [9.194, 5.323, 10.643], [0.624, 8.784, 7.686]], "Ti": [[7.329, 7.649, 3.111], [6.888, 8.886, 0.321], [8.692, 6.879, 6.427], [4.754, 3.429, 6.051], [9.957, 5.444, 3.961]], "Zr": [[1.653, 3.523, 7.237], [7.742, 0.144, 6.598], [9.577, 8.774, 8.954]]}}, "run_times": ["melt and quench on the learned potential PET-MAD-S 1.6 (with VASP's single points, to correct its pressure), 6 runs (99 to 102 atoms): 4,741 to 9,711 s each on 4 vCPUs (AMD EPYC, Intel Xeon).", "r²SCAN+rVV10 relaxation in VASP, 6 runs (99 to 102 atoms): 493 to 1,578 s each on 16 vCPUs (AMD EPYC, Intel Xeon).", "r²SCAN response to a field in VASP, 4 runs (99 to 102 atoms): 1,211 to 1,875 s each on 16 vCPUs (AMD EPYC, Intel Xeon).", "r²SCAN+rVV10 force constants in VASP, 4 runs (99 to 102 atoms): 728 to 1,038 s each on 16 vCPUs (AMD EPYC, Intel Xeon).", "r²SCAN+rVV10 elastic constants in VASP, 6 runs (99 to 102 atoms): 1,044 to 2,282 s each on 16 vCPUs (AMD EPYC, Intel Xeon).", "HSE06 levels in VASP, 4 runs (99 to 102 atoms): 288 to 380 s each on 16 vCPUs (AMD EPYC).", "r²SCAN optical spectrum in VASP, 4 runs (99 to 102 atoms): 819 to 1,170 s each on 16 vCPUs (AMD EPYC)."]}